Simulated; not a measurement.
{"series": "MoOI3* → MoOI2* + I* on Mo(110)", "what_changes": "the layer that covers the face", "about": "These values are gathered from the members' own records, and the series may have further members that aren't given here. A pair of members is compared in the methods that have both. The methods disagree on it if two put it in opposite orders, each by more than any stated margin, and it's otherwise too close to tell if one is within that margin. Signs are counted likewise. A percentage is null where the mean size is within the margin. Agreement between methods doesn't show that they're right.", "quantities": [{"quantity": "the top above the reactants, in eV", "methods_and_checks": ["Plane-wave PAW DFT. rev-vdW-DF2 made the structures and vibrations, from starts that learned potentials proposed, and r²SCAN+rVV10, optB88-vdW and RPBE are single points on those structures. optB88-vdW is close kin to rev-vdW-DF2, so their agreement shows little. RPBE has no dispersion, so it binds large fragments too weakly, to the slab and to each other. A star marks what is adsorbed. Energies are electronic, with no zero-point energy unless they say so. PET-MAD ran with D3 dispersion. A covered cell keeps its whole layer, and no barrier to getting through that is counted. Against 15 barriers of small molecules on Ru, Rh, Ir and NiAl, derived from measurements (three are those of functionals that match molecular beams, one of them RPBE), the mean absolute error was 0.41 eV (46% of the mean size) in rev-vdW-DF2, 0.50 (55%) in r²SCAN+rVV10, 0.35 (39%) in optB88-vdW and 0.16 (18%) in RPBE. On average rev-vdW-DF2 put the 7 from the gas 0.56 eV (77%) too low, the 5 splittings on the surface 0.29 eV (31%) too low and the 3 recombinations 0.28 eV (22%) too high. In rev-vdW-DF2, 29 differences between them of over 0.2 eV (0.87 on average) were 58% off, and 86% had the right sign. So rev-vdW-DF2 missed our pass mark (0.2 eV and 25%, with differences under 50% off and 85% right in sign). RPBE met it. Trends between faces are barely tested. No measured case had a halogen, a precursor or a large ligand, or was on Mo or a silicide. That check is of clean faces. Among spectators only two values were checked, water's binding among O on Ru and CO's barrier to burning among O on Rh (with 0.44 of a layer, against the measured 0.5), and the mean absolute error was 0.18 eV (20% of the mean size) in rev-vdW-DF2, 0.33 (37%) in r²SCAN+rVV10, 0.18 (21%) in optB88-vdW and 0.27 (30%) in RPBE. These are too few for a pass."], "members": [{"member": "none", "rev-vdW-DF2": 0.21, "r²SCAN+rVV10": 0.27, "optB88-vdW": 0.19, "RPBE": 0.15}, {"member": "O*, 9 in the cell, or 8.0 a nm²", "note": "Its own record lists doubts. ", "rev-vdW-DF2": 0.59, "r²SCAN+rVV10": 0.6, "optB88-vdW": 0.61, "RPBE": 0.65}, {"member": "Si*, 16 in the cell, or 14.3 a nm²", "note": "Its own record lists doubts.", "rev-vdW-DF2": 0.43, "r²SCAN+rVV10": 0.51, "optB88-vdW": 0.48, "RPBE": 0.41}], "agreement": {"margin": 0.05, "all methods but RPBE": {"on_each_member's_sign": {"agree": 3, "disagree": 0}, "on_each_pair's_order": {"agree": 3, "disagree": 0}}, "all methods": {"on_each_member's_sign": {"agree": 3, "disagree": 0}, "on_each_pair's_order": {"agree": 3, "disagree": 0}}, "r²SCAN+rVV10 against rev-vdW-DF2": {"on_each_member's_sign": {"agree": 3, "disagree": 0}, "on_each_pair's_order": {"agree": 3, "disagree": 0}, "mean_difference": 0.05, "mean_absolute_difference_as_percent_of_the_mean_size": 12.2, "mean_absolute_difference_in_changes_between_members_as_percent_of_their_mean_size": 18.4}, "optB88-vdW against rev-vdW-DF2": {"on_each_member's_sign": {"agree": 3, "disagree": 0}, "on_each_pair's_order": {"agree": 3, "disagree": 0}, "mean_difference": 0.0167, "mean_absolute_difference_as_percent_of_the_mean_size": 7.3, "mean_absolute_difference_in_changes_between_members_as_percent_of_their_mean_size": 18.4}, "RPBE against rev-vdW-DF2": {"on_each_member's_sign": {"agree": 3, "disagree": 0}, "on_each_pair's_order": {"agree": 3, "disagree": 0}, "mean_difference": -0.00667, "mean_absolute_difference_as_percent_of_the_mean_size": 11.4, "mean_absolute_difference_in_changes_between_members_as_percent_of_their_mean_size": 31.6}}}]}